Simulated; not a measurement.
{"formula": "ZnS", "space_group": "P3m1", "property": "piezoelectric response", "method": {"name": "r²SCAN, from the Berry phases and stresses of strained cells, the Born charges and the vibrations at Γ, at 0 K", "program": "dft", "known_error": "In our tests of r²SCAN on three crystals like wurtzite, d₃₃ was 2 to 20% from the measured one, and a soft crystal's coefficients, or those whose electrons' and atoms' parts largely cancel, can be much further off."}, "notes": ["The coefficients are the independent ones of one domain, in Voigt's notation, with x along a and y in the plane of a and b. e is for a held strain, and d for a free crystal. Both change sign in the inverted crystal.", "The remaining notes are on the crystal's structure and ground state.", "The gap in r²SCAN is typically 20 to 30% too narrow, by our tests."], "caution": "Some of these results are doubtful; see the notes after them.", "values": {"largest_longitudinal_e_C_per_m2": 0.16, "largest_longitudinal_d_pC_per_N": 1.7, "largest_shear_d_pC_per_N": 3.0, "size_of_hydrostatic_d_pC_per_N": 0.2, "largest_longitudinal_g_mV_m_per_N": 21.8, "largest_thickness_coupling_k2_percent": 0.2, "largest_shear_thickness_coupling_k2_percent": 0.4, "largest_clamped_film_e31f_C_per_m2": 0.15, "largest_harvesting_figure_GPa": 0.31, "e_C_per_m2": {"e15": -0.09, "e22": 0.0, "e31": -0.11, "e33": 0.16}, "d_pC_per_N": {"d15": -3.0, "d22": 0.0, "d31": -1.0, "d33": 1.7}, "elastic_constants_GPa": {"C11": 129, "C12": 59.9, "C13": 45.3, "C33": 148, "C44": 30.3, "C14": 0.0}}, "structure": {"cell": {"a": 3.809, "c": 43.623}, "sites": [["Zn", "1a", 0, 0, 0], ["Zn", "1a", 0, 0, 0.143], ["Zn", "1a", 0, 0, 0.2861], ["Zn", "1a", 0, 0, 0.4291], ["Zn", "1a", 0, 0, 0.6431], ["Zn", "1a", 0, 0, 0.786], ["Zn", "1b", "1/3", "2/3", 0.0714], ["Zn", "1b", "1/3", "2/3", 0.2145], ["Zn", "1b", "1/3", "2/3", 0.3576], ["Zn", "1b", "1/3", "2/3", 0.5718], ["Zn", "1b", "1/3", "2/3", 0.8573], ["Zn", "1c", "2/3", "1/3", 0.5004], ["Zn", "1c", "2/3", "1/3", 0.7145], ["Zn", "1c", "2/3", "1/3", 0.9287], ["S", "1a", 0, 0, 0.0535], ["S", "1a", 0, 0, 0.1966], ["S", "1a", 0, 0, 0.3396], ["S", "1a", 0, 0, 0.4826], ["S", "1a", 0, 0, 0.6966], ["S", "1a", 0, 0, 0.8395], ["S", "1b", "1/3", "2/3", 0.125], ["S", "1b", "1/3", "2/3", 0.2681], ["S", "1b", "1/3", "2/3", 0.4112], ["S", "1b", "1/3", "2/3", 0.6253], ["S", "1b", "1/3", "2/3", 0.9108], ["S", "1c", "2/3", "1/3", 0.5539], ["S", "1c", "2/3", "1/3", 0.7681], ["S", "1c", "2/3", "1/3", 0.9822]], "relaxed_in": "r²SCAN", "starting_structure": "a calculated one from the Materials Project"}, "ground_state": {"method": "r²SCAN", "program": "dft", "energy_above_hull_meV_per_atom": 0, "magnetic_order": "none"}, "notes_on_the_results": {"notes": ["The longitudinal e is largest in size along c, at +0.16 C/m². Of that, −0.75 comes from the electrons with the atoms held, and +0.91 from the atoms' shifts, which follow the vibration at 272 cm⁻¹ (67% S and 33% Zn, by kinetic energy).", "A plate's most nearly longitudinal thickness vibration has a coupling k² of up to 0.2%, with the plate's normal along c. Along it, the static permittivity with the cell held is 8.6, and the stiffness against stretching is 148 GPa. A shear thickness vibration's k² is up to 0.4%, with the normal along any direction 32° from c. Its motion is along (x, y, z) = (0.91, 0.00, −0.41) if the normal lies between x and z, with an e of 0.12 C/m² in size and a stiffness at zero field of 42.0 GPa. The static permittivity along that normal is 8.6.", "In a film that its substrate holds in the plane, the transverse coefficient e₃₁,f, which is the charge on its faces for a stretch in the plane, is up to 0.15 C/m² in size, with the film's normal along c. With that normal, e₃₁,f is −0.15 C/m² for any stretch in the plane. Of the −0.15, +0.60 comes from the electrons with the atoms held, and −0.75 from the atoms' shifts, which follow the vibration at 272 cm⁻¹ (67% S and 33% Zn, by kinetic energy). The harvesting figure e₃₁,f²/ε is up to 0.31 GPa, with the normal along any direction 64° from c, where the film's relative permittivity is 8.5.", "In size, the largest longitudinal d is 1.7 pC/N, along c. The largest voltage coefficient g of a plate with electrodes on its faces, which is d over the free crystal's permittivity, both along its normal, is 21.8 mV m/N, along c. The largest shear coefficient of any cut is 3.0 pC/N in size, with the field along any direction normal to c, and the shear in a plane that contains the field. The hydrostatic coefficient, which is the polarisation that an equal pressure on all sides gives, is 0.2 pC/N in size. For a field along the polar axis, in whichever sense gives the larger result, the least of the three principal strain coefficients is −1.0 pC/N.", "The electrons' and the atoms' parts largely cancel, so e and the figures that follow from it are rough."]}, "run_times": {"this_property": ["r²SCAN DFPT Γ-point phonons, permittivity and Born charges with their ground state (28 atoms, 49 k-points, further k-points of its own for the field's response): 3.0 min on 16 vCPUs (AMD EPYC).", "r²SCAN single point with Berry-phase polarisation (28 atoms, 49 k-points): 27 s on 4 vCPUs (AMD EPYC).", "r²SCAN single point with Berry-phase polarisation, 4 runs (28 atoms, 49 k-points): 14 to 18 s each on 16 vCPUs (AMD EPYC), summing to 62 s.", "Together these used 66 vCPU-minutes."]}}